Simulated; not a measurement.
{"formula": "SrCaYRuO6", "space_group": "Pc", "property": "surface energy and band edges", "of": {"face": "(1 1 -1)", "terminations": ["Ca, with SrO2 at 0.16 Å beneath it as cut", "3 O, with O at 0.25 Å and Y2Ru2 at 0.43 Å beneath it as cut"]}, "method": {"name": "r²SCAN on a slab", "program": "dft"}, "notes": ["The cut breaks 7.7 Ca–O (2.40 to 2.62 Å), 7.7 Sr–O (2.47 to 2.89 Å), 3.1 Ru–O (1.96 Å) and 3.1 Y–O (2.22 to 2.25 Å) bonds per nm², for the two new faces together.", "The slab's two sides differ, so its energy and stress are their means, and any pair of numbers is in the order of the terminations.", "The slab is bare and stoichiometric. A learned potential (PET-OMat) chose its cut.", "The remaining notes are on the crystal's structure and ground state.", "r²SCAN can choose the wrong magnetic order, or give one to a crystal that really has none."], "caution": "Some of these results are doubtful; see the notes after them.", "structure": {"cell": {"a": 5.656, "b": 5.798, "c": 9.804, "beta": 124.66}, "sites": [["Sr", "2a", 0, 0.21, 0], ["Ca", "2a", 0.4732, 0.3051, 0.5002], ["Y", "2a", 0.7402, 0.2457, 0.2508], ["Ru", "2a", 0.2392, 0.251, 0.7491], ["O", "2a", 0.014, 0.4519, 0.7938], ["O", "2a", 0.1139, 0.031, 0.3035], ["O", "2a", 0.3864, 0.4794, 0.1994], ["O", "2a", 0.4707, 0.0652, 0.6989], ["O", "2a", 0.5531, 0.2866, 0.9822], ["O", "2a", 0.9033, 0.2246, 0.5179]], "relaxed_in": "r²SCAN", "starting_structure": "a calculated one from the Materials Project", "slab": {"atoms": 200, "thickness_A": 20.2, "surface_cell": {"a": 8.1, "b": 16.13, "gamma": 89.6}}}, "values": {"mean_surface_energy_J_per_m2": null, "ionisation_energy_eV": null, "electron_affinity_eV": null}, "ground_state": {"method": "r²SCAN", "program": "dft", "energy_above_hull_meV_per_atom": 17, "magnetic_order": "antiferromagnetic"}, "notes_on_the_results": {"notes": ["As cut, the slab has an electric field inside, from a polar cut or from charge that passes between its sides, and it wasn't relaxed. Another termination of this face needn't have one. Such a field tilts a slab's levels, and makes its energy depend on its thickness. So its figures are unreliable, and none is given as a value.", "The remaining notes are on the crystal's structure and ground state.", "In rougher runs, whose k-points may differ, another magnetic order lies only 0.8 meV per Ru above the one that is given, and has a gap in r²SCAN that is about 0.3 eV narrower.", "Without a U, the gap in r²SCAN of a compound with moments on an open d shell can be several times too narrow.", "The ground state leaves out spin–orbit coupling, which is strong on Ru, and can change or remove the moments, and with them the order and any gap."], "on_the_method": {"known_error": "None applies, since it gives no value."}}, "run_times": {"this_property": ["The learned potential PET-OMat, first guess at the structure, which DFT may not use (40 atoms): 12 s on 4 vCPUs (Intel Xeon).", "The learned potential PET-OMat, screening and relaxations of candidate slabs, 8 runs: from 11 s (at most 96 atoms) to 9.5 min (at most 200 atoms, 9 faces) on 16 vCPUs, summing to 28 min.", "r²SCAN single point, 20 runs (spin-polarised): from 25 s (40 atoms, 3×3×3 k-mesh) to 17 min (200 atoms, 6 k-points, cell with vacuum) on 16 vCPUs, summing to 79 min.", "r²SCAN single point, 2 runs (200 atoms, 30 k-points, spin-polarised, cell with vacuum): 12 to 23 min each on 32 vCPUs.", "r²SCAN relaxation in a fixed cell (80 atoms, 4 k-points, spin-polarised, cell with vacuum, 7 steps): 78 s on 16 vCPUs (AMD EPYC).", "r²SCAN single point (80 atoms, 9 k-points, spin-polarised, cell with vacuum): 2.4 min on 16 vCPUs (Intel Xeon).", "r²SCAN single point, 2 runs (40 atoms, 45 k-points, spin-polarised): 98 s to 2.2 min each on 4 vCPUs (Intel Xeon 6975P-C).", "r²SCAN relaxation in a fixed cell, 5 runs (spin-polarised, cell with vacuum): from 1.9 min (80 atoms, 4 k-points, 7 steps) to 14 min (200 atoms, 6 k-points, 7 steps) on 16 vCPUs (AMD EPYC), summing to 27 min.", "r²SCAN single point with band energies, 4 runs (spin-polarised): from 13 s (40 atoms, 16 k-points, bands at 1 k-point) to 20 min (200 atoms, 9 k-points, bands at 14 k-points, cell with vacuum) on 16 vCPUs (AMD EPYC), summing to 31 min.", "HSE06 single point with band energies (40 atoms, 16 k-points, bands at 4 k-points, spin-polarised): 77 s on 32 vCPUs (AMD EPYC).", "HSE06 single point, 3 runs (4 k-points, spin-polarised, cell with vacuum): from 5.1 min (80 atoms) to 13 min (120 atoms) on 16 vCPUs (AMD EPYC), summing to 24 min.", "Together these used 70 vCPU-hours.", "These runs were for 9 cuts of its faces together."]}}